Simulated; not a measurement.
{"formula": "CaTi5O11", "space_group": "Pnma", "property": "spin–orbit splittings at the band edges", "method": {"name": "r²SCAN with spin–orbit coupling", "program": "dft", "known_error": "In our tests on 11 semiconductors with no atom heavier than tellurium, r²SCAN's split-off energies were typically 5% under the measured ones (in Carrier and Wei, arXiv:cond-mat/0403409), while its gaps are usually too narrow, and its spin splittings have had only one test against measurement (Sakano et al., arXiv:1205.3005)."}, "notes": ["The bands, and so the gap, were made self-consistent with spin–orbit coupling, with no atom moved.", "The crystal has an inversion, which with time reversal keeps every level twofold, so no band's spins are split.", "Coordinates of k are in the reciprocal axes of the conventional cell.", "The remaining notes are on the crystal's structure and ground state.", "In a wide-gap oxide of Ti, V, Nb, Ta, Mo or W, the gap in r²SCAN is typically 0 to 15% below the measured edge of absorption, by our tests."], "values": {"r²SCAN_gap_without_the_coupling_eV": 3.02, "r²SCAN_gap_with_the_coupling_eV": 3.02, "valence_top_at": "zone-boundary point k = (0, 0, 0.5)", "conduction_bottom_at": "near k = (0.25, 0, 0)", "valence_spin_splitting_meV": 0, "valence_spin_splitting_coefficient_α_eV_Å": 0, "conduction_spin_splitting_meV": 0, "conduction_spin_splitting_coefficient_α_eV_Å": 0}, "structure": {"cell": {"a": 12.047, "b": 17.791, "c": 3.767}, "sites": [["Ca", "4c", 0.1191, 0.25, 0.0066], ["Ti", "4c", 0.4067, 0.25, 0.9729], ["Ti", "8d", 0.0668, 0.0775, 0.5004], ["Ti", "8d", 0.2283, 0.5752, 0.5007], ["O", "4c", 0.4235, 0.25, 0.5015], ["O", "8d", 0.0456, 0.1779, 0.5013], ["O", "8d", 0.0793, 0.5452, 0.5003], ["O", "8d", 0.1063, 0.0765, 0.0007], ["O", "8d", 0.2097, 0.675, 0.4993], ["O", "8d", 0.2403, 0.0544, 0.5006]], "relaxed_in": "r²SCAN", "starting_structure": "a calculated one from the Materials Cloud three-dimensional crystals database, as copied in the data set Massive Atomic Diversity"}, "ground_state": {"method": "r²SCAN", "program": "dft", "energy_above_hull_meV_per_atom": 1, "magnetic_order": "none"}, "notes_on_the_results": {"notes": ["Without the coupling, neither edge is a threefold level that lies clear of the other bands, so no split-off energy is given."]}, "run_times": {"this_property": ["r²SCAN+SOC single point with band energies (68 atoms, 12 k-points, with a search for the band edges over many further k-points): 2.6 min on 16 vCPUs (AMD EPYC)."]}}